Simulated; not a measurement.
{"material": "amorphous Ta₅₂Ge₄₈ oxide", "nominal_atomic_percent": {"Ge": 14.72, "O": 69.33, "Ta": 15.95}, "how_its_cells_were_made": "The learned potential PET-MAD-S 1.6 cooled 6 melts of about 100 atoms (starting temperature 4000 to 4300 K) at 88 to 94 K/ps, with its pressure corrected to DFT's, to 45% of their starting temperature, and then to 300 K in a few ps. VASP, in r²SCAN+rVV10 without spin, then relaxed each glass's atoms and volume at 0 K. Springs kept the hot anions from pairing. So fast a quench leaves more disorder than a real glass has, and the composition may really crystallise or unmix.", "cell": "Number 1 of 6. One cell's values scatter about the glass's.", "atoms_in_the_cell": {"Ge": 15, "O": 70, "Ta": 16}, "structure": {"method": "A learned potential's quench, last relaxed in r²SCAN+rVV10 by our DFT code.", "cubic_cell_side_angstrom": 11.118, "positions_angstrom": {"Ge": [[3.32, 1.25, 7.11], [7.43, 1.53, 10.03], [7.36, 6.38, 2.98], [7.73, 9.17, 2.68], [6.16, 2.42, 7.47], [8.64, 1.64, 3.98], [3.38, 3.77, 10.58], [5.43, 5.58, 0.89], [2.92, 10.59, 4.72], [10.28, 0.76, 1.49], [4.55, 4.98, 8.01], [3.2, 2.56, 4.48], [8.6, 0.45, 6.72], [0.84, 7.56, 10.41], [5.94, 3.29, 3.56]], "O": [[8.31, 8.27, 10.47], [6.06, 5.08, 2.54], [3.33, 1.08, 8.83], [9.17, 0.38, 5.05], [6.43, 7.85, 2.47], [8.63, 5.26, 9.13], [2.05, 7.63, 5.34], [0.52, 9.23, 6.74], [2.69, 10.86, 6.44], [5.0, 4.15, 0.02], [7.6, 6.59, 4.75], [6.99, 1.62, 0.56], [1.46, 10.32, 3.8], [2.31, 4.72, 0.47], [7.17, 4.04, 4.59], [8.8, 7.72, 2.48], [0.55, 1.7, 2.0], [5.78, 8.82, 9.37], [4.54, 0.5, 0.34], [3.4, 3.91, 8.83], [0.89, 0.67, 9.31], [0.24, 7.97, 3.45], [3.37, 9.69, 10.04], [9.94, 0.73, 10.92], [0.4, 4.89, 2.3], [3.54, 8.26, 7.55], [3.63, 0.91, 4.01], [7.6, 11.0, 9.51], [9.61, 3.02, 4.57], [10.04, 0.67, 7.73], [4.5, 7.03, 1.01], [5.67, 8.04, 6.03], [7.72, 7.69, 7.71], [3.94, 9.21, 4.48], [0.19, 6.38, 6.97], [9.57, 9.35, 8.54], [5.1, 2.4, 2.26], [6.03, 2.12, 9.18], [2.33, 3.26, 3.15], [5.06, 10.08, 2.34], [5.01, 1.41, 6.64], [6.87, 1.64, 3.7], [2.65, 2.28, 0.13], [9.5, 8.32, 5.65], [8.77, 2.5, 9.5], [2.68, 8.51, 2.04], [7.61, 10.12, 6.99], [2.43, 7.06, 9.99], [9.06, 1.65, 2.32], [7.43, 9.48, 4.35], [0.77, 9.16, 9.73], [1.69, 10.67, 0.82], [4.62, 3.54, 4.68], [4.91, 6.27, 9.12], [5.94, 4.14, 7.36], [9.1, 4.95, 6.68], [0.39, 7.74, 1.01], [10.68, 6.61, 9.6], [7.04, 5.98, 0.33], [7.49, 10.55, 1.71], [4.36, 6.84, 3.91], [9.78, 5.89, 0.75], [3.83, 5.69, 6.58], [2.49, 2.47, 6.11], [0.1, 3.13, 11.02], [11.05, 3.62, 8.38], [10.35, 10.23, 2.08], [8.76, 5.27, 2.86], [7.71, 1.96, 6.78], [10.43, 6.0, 4.5]], "Ta": [[0.03, 10.14, 8.29], [8.63, 6.43, 10.58], [0.16, 7.66, 5.55], [10.28, 5.27, 8.12], [10.64, 2.06, 9.64], [4.01, 8.01, 9.26], [7.57, 8.26, 5.88], [7.58, 9.2, 8.94], [10.49, 6.46, 2.49], [2.88, 0.29, 10.55], [3.91, 7.36, 5.7], [1.02, 9.46, 2.17], [8.9, 4.71, 4.85], [1.31, 3.39, 1.54], [5.83, 0.69, 1.73], [4.41, 8.3, 2.64]]}}, "density": {"method": "The volume that VASP's r²SCAN+rVV10 gave after the learned potential's quench.", "known_error": "It was 4% from the measured density (root mean square) in 45 oxide glasses and dense films.", "g_per_cm3": 6.17}, "thermal_conductivity": {"method": "Calculated by the harmonic theory of Allen and Feldman, in r²SCAN+rVV10 without spin, by our plane-wave PAW DFT code. That relaxed the cell's atoms again at its volume, to 0.003 eV/Å, and found its force constants by perturbation theory, at 500 eV and Γ. They were interpolated to 4×4×4 wavevectors, with the long-ranged forces of the Born charges. A mode's diffusivity sums its couplings to the others by the heat flux, and we gave that sum's delta function a Gaussian's standard deviation of 1.1 meV, which is four spacings of the lower half of the modes. The modes have Bose–Einstein statistics, and the structure is frozen at every temperature. Anharmonicity, the long free paths of sound waves, any electrons' heat and a film's interfaces are left out.", "known_error": "It usually reads low, and it failed its check on films. For about 55 bulk oxide glasses at room temperature, it gave a median 0.8 of the measured value, and 0.65 to 1.1 for eight in ten. About a quarter of those were measured as diffusivities, which we multiplied by our own heat capacities. For 19 oxide and nitride films the median was 0.8 too, but that range was 0.5 to 1.6, and it predicted the changes between one laboratory's films no better than assuming none. In–Zn and In–Ga–Zn oxides read 0.45 to 0.75, and no oxide of Hf or Zr could be checked. Other temperatures are nearly unchecked, and the cold values can be much lower still, as Si₃N₄'s was at 100 K.", "at_300_k_w_per_m_k": 0.668, "along_x_y_and_z_at_300_k_w_per_m_k": [0.732, 0.613, 0.658], "by_temperature_w_per_m_k": {"100 K": 0.359, "150 K": 0.478, "200 K": 0.56, "250 K": 0.621, "300 K": 0.668, "400 K": 0.731, "500 K": 0.77, "600 K": 0.794}}, "dielectric_response": {"method": "Perturbation theory in r²SCAN+rVV10 by our DFT code, on a shifted 2×2×2 mesh, with the ions' part from the harmonic modes at Γ. One soft mode can dominate that part in a cell.", "known_error": "These weren't themselves checked against measurements. In 356 oxide cells both constants were a median 2% above those of a method in VASP, whose static constant erred by about 25% against measured oxides. That one was 1.6 to 1.8 times too high for five of nine films with much La or Zr, and only 0.4 to 0.6 of the four highest measured constants, those of Nb₂O₅, SrTa₂O₆, LaLuO₃ and a bismuth borate.", "electronic_dielectric_constant": 3.8, "static_dielectric_constant": 15.3, "mean_born_charges_e": {"Ge": 3.69, "O": -2.22, "Ta": 6.25}}, "run_times": ["r²SCAN+rVV10 relaxation, perturbation theory with a field and Allen–Feldman sums in our DFT code (101 atoms): 649 s on 16 vCPUs (AMD EPYC)."]}